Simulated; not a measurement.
{"formula": "LaNb2Ru2", "space_group": "I4/mmm", "property": "relaxed structure and formation energy", "method": {"name": "r²SCAN", "program": "dft", "known_error": "On alloys and other crystals with few anions or none in our tests, it missed measured formation enthalpies by 0.05 eV per atom and volumes by 1.5% on average. Its competing phases and elements may have used any of our builds. Put on one zero, their energies agreed within 0.13 meV per atom in nine of ten, but about one magnetic run in fifty ended in another state."}, "notes": ["A learned potential took the relaxation's first steps, and DFT finished it. No distortion of lower symmetry was looked for, except any that an order of spins or orbitals brings, so the crystal may be unstable against one.", "The hull is built from a list of measured and predicted phases of these elements, in the same method. Most of those were relaxed by a learned potential and then loosely by DFT, which in a few left the potential's cell as it was.", "In our tests the cohesive energies of 22 transition metals missed by 0.4 eV per atom on average, and a compound carries its elements' errors in proportion.", "The states at the Fermi level are averaged over about 0.1 eV.", "Our list of phases has no other structure of this formula, so none was compared."], "values": {"formation_energy_eV_per_atom": -0.243, "energy_above_hull_meV_per_atom": 59, "cohesive_energy_eV_per_atom": 6.12, "band_gap_eV": 0.0, "states_at_fermi_level_per_eV_per_atom": 0.77, "unenhanced_sommerfeld_coefficient_mJ_per_K2_per_mol_of_atoms": 1.82, "density_g_per_cm3": 8.39, "volume_Å3_per_atom": 20.85, "magnetic_order": "none", "dimensions_of_bonding": 3, "is_polar": false, "nearest_neighbours_Å": {"Nb–Ru": 2.58, "La–Ru": 3.4}, "neighbours": {"La": "8 Ru at 3.40 Å and 8 Nb at 3.46 Å", "Nb": "4 Ru at 2.58 Å, 4 Nb at 3.13 Å and 4 La at 3.46 Å [distorted cuboctahedron]", "Ru": "4 Nb at 2.58 Å, 1 Ru at 2.67 Å and 4 La at 3.40 Å"}, "lowest_mixture_of_other_formulas": [{"formula": "NbRu", "space_group": "Immm", "share_of_atoms": 0.4, "formation_energy_eV_per_atom": -0.309, "structure_is_by_analogy": true}, {"formula": "La2Ru", "space_group": "Pnma", "share_of_atoms": 0.3, "formation_energy_eV_per_atom": -0.319, "structure_is_from": "OQMD"}, {"formula": "Nb2Ru", "space_group": "P-3m1", "share_of_atoms": 0.3, "formation_energy_eV_per_atom": -0.275, "structure_is_from": "OQMD"}], "energy_above_that_mixture_meV_per_atom": 59}, "structure": {"cell": {"a": 4.423, "c": 10.657}, "sites": [["La", "2a", 0, 0, 0], ["Nb", "4d", 0, 0.5, 0.25], ["Ru", "4e", 0, 0, 0.3746]], "relaxed_in": "r²SCAN", "before_relaxation": {"source": "a calculated one from the Open Quantum Materials Database", "space_group": "I4/mmm", "cell": {"a": 4.431, "c": 10.719}, "sites": [["La", "2a", 0, 0, 0], ["Nb", "4d", 0, 0.5, 0.25], ["Ru", "4e", 0, 0, 0.3761]]}}, "notes_on_the_results": {"notes": ["The formation energy is relative to double hcp La, bcc Nb and hcp Ru.", "No lower state came from starting with parallel or opposed spins."]}, "run_times": {"relaxation_and_ground_state": ["The learned potential PET-MAD, first guess at the structure, which DFT may not use (5 atoms): 14 s on 4 vCPUs (AMD EPYC).", "r²SCAN single point, 11 runs: from 6 s (5 atoms, 288 k-points, light settings) to 20 s (10 atoms, 144 k-points, spin-polarised, light settings) on 4 vCPUs (AMD EPYC), summing to 2.2 min.", "r²SCAN relaxation (5 atoms, 400 k-points, 6 steps): 11 s on 4 vCPUs (AMD EPYC).", "r²SCAN single point with band energies (5 atoms, 512 k-points, bands at 199 k-points): 17 s on 4 vCPUs (AMD EPYC).", "Together these used 12 vCPU-minutes."]}}